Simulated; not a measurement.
{"film": "amorphous InGaZnO₄ (cooled at 270 K/ps)", "defect": "one added H", "method": "Plane-wave PAW DFT in VASP 6.6.1, with the potentials In_d, Ga_d_GW, Zn, O and H, at 450 eV, in a periodic amorphous cell of about 72 metal atoms, made self-consistent at the one k-point (¼, ¼, ¼). Each run begins with a rough one in PBEsol, which in a charged cell gives a BRMIX warning, as it starts from neutral atoms. Every run is a single point at a structure that r²SCAN relaxed in our DFT code, in a cell that a learned potential had quenched. A defect's structure is a minimum from a search about one site. It needn't be the lowest there, nor its charge the stable one. The cell has one defect for about 100 O, and a uniform background cancels any charge. Its O are matched to the perfect film's by the least movement, which also names any vacant site, and a distance from the defect is from the nearest of that site and its H. r²SCAN and LAK are meta-GGAs, and HSE06 is a screened hybrid. A quadrupole coupling, as NMR sees it, is C_Q = eQV_zz/h, where V_zz is the largest principal value in size of the electric field gradient at the nucleus, with the atoms at rest and no spin. η is that tensor's asymmetry, from 0 to 1, and near 1 the sign of C_Q means little. Q is 2.85783 for ²H, −25.58 for ¹⁷O, 772 for ¹¹⁵In, 107 for ⁷¹Ga and 122 for ⁶⁷Zn, in mb (Pyykkö, Mol. Phys. 116, 1328, 2018), the last good to 8%. The cores are frozen, so their polarisation is left out. The atoms described are any H, any hydroxyl's O, the nearest metal to any H on metal and, where electrons are trapped, the nearby metal or pair of metals whose spheres gain most s electrons in r²SCAN. Beside an H, those must also match the metals that hold the electrons in our DFT code. If that leaves no O or no metal, the most changed one is added, which is that within 4 Å whose 1s level the defect moves most, up or down. In, Ga and Zn count as bonded to O within 2.65, 2.35 and 2.5 Å, and to H within 2.45, 2.2 and 2.25, and H to O within 1.3.", "film's_making": "The film is modelled by 8 cubic, periodic and stoichiometric cells of 168 atoms, with no surface and no hydrogen of their own. A learned potential cooled each from a melt, at 270 K/ps from 1,900 to 700 K, at no pressure. r²SCAN relaxed the cells to zero pressure, though a cube keeps a shear stress of about 1 GPa, and aged them: it put a vacancy (neutral, and +2) or a proton at each O, or a hydride beside each metal atom, relaxed, undid that and relaxed again, and kept any form that was over 0.04 eV lower with no O–O or metal–metal bond. A wider search can still find lower ones. A sputtered or ALD film isn't made so, and its structure may differ.", "known_errors": "Against PySCF's r²SCAN with all electrons in 11 small molecules, the gradients at In, Ga and Zn were on average 10 to 12% too small with the usual potentials, and 2 to 4% with semicore ones, which free the next s and p shells. With either they were about 4% too small at O, and 3% too large at H. In four cells of amorphous InGaZnO₄, semicore potentials raised In's by 10%, Ga's by 9% and Zn's by 4%. No value here is corrected for that. In five defects' cells with the usual potentials, a cutoff of 600 eV or four k-points moved an element's in r²SCAN by under 1% on average. No larger cell was tried, and no second code has repeated a film.", "lab_check": "Against seven measured couplings of Zn, Ga and O in crystalline oxides and hydroxides, r²SCAN's median miss was 20%, which misses our bar of 15%, LAK's 20% and HSE06's 18%. r²SCAN's were 20 to 26% too small at three Ga, 43% at the one Zn, and up to 17% too large at three O. With semicore potentials, which we tried afterwards, its median miss was 18%. We found none at In or H, or in a film.", "series": "Quadrupole couplings: added H atoms in amorphous InGaZnO₄ (cooled at 270 K/ps)", "cell": {"name": "cell 1, site 88", "atoms_with_no_defect": "In24 Ga24 Zn24 O96", "side_Å": 13.06, "film's_density_g/cm³": 5.75}, "charge": "−1", "hydrogen_is": "H on metal", "atoms_within_4_Å_of_the_defect_or_described_below,_by_their_numbers_in_this_cell,_xyz_in_Å": "H 168: 0.00 0.00 0.00; Ga 30: 1.59 0.46 0.18; Zn 49: -1.17 -1.38 0.21; O 162: 0.76 1.96 1.25; O 142: -1.97 0.22 1.48; O 160: 2.09 -1.38 -0.23; Zn 51: -1.18 2.00 1.08; O 89: -0.69 -1.98 -1.56; O 134: 1.68 1.68 -1.26; O 132: -0.28 -2.17 1.76; In 13: -0.70 -0.47 2.91; Ga 39: 1.40 -2.49 1.15; O 88: -0.06 0.42 -3.18; In 1: -0.35 2.27 -2.25; Ga 41: -1.29 -0.86 -2.84; O 149: -1.61 2.81 -0.63; O 164: -2.76 0.02 -1.98; O 122: 1.37 -0.18 3.20; O 87: 3.39 0.48 0.86; In 18: 1.17 -2.68 -2.00; O 144: -2.90 -2.23 0.35; In 6: 2.18 0.78 -3.14; Zn 68: -3.19 1.84 -1.32; Ga 44: -3.79 -1.04 -0.64", "about_this_form": ["This form came from a search for H on metal, which usually isn't the lowest at this charge: in r²SCAN a hydroxyl beside a metal–metal bond is often lower."], "nuclei": [{"nucleus": "²H of atom 168", "is": "an H on metal", "neighbours_(and_how_many_O_each_metal_has)": "Ga at 1.67 Å (4 O), Zn at 1.82 Å (4 O); nearest O at 2.44 and 2.47 Å", "C_Q_MHz": {"r²SCAN": 0.067, "LAK": 0.069, "HSE06": 0.07}, "η": {"r²SCAN": 0.16, "LAK": 0.16, "HSE06": 0.17}}, {"nucleus": "¹⁷O of atom 87", "is": "the most changed O within 4 Å", "neighbours_(and_how_many_O_each_metal_has)": "Ga at 1.89 Å (5 O), Ga at 1.92 Å (4 O), Zn at 1.93 Å (4 O)", "from_the_defect_Å": 3.53, "in_the_perfect_film": "Ga at 1.85 Å (4 O), Ga at 1.86 Å (4 O), Zn at 1.95 Å (4 O)", "moved_from_there_Å": 0.2, "in_the_perfect_film_in_r²SCAN": {"C_Q_MHz": 5.79, "η": 0.44}, "C_Q_MHz": {"r²SCAN": 5.46, "LAK": 5.05, "HSE06": 5.69}, "η": {"r²SCAN": 0.33, "LAK": 0.35, "HSE06": 0.32}}, {"nucleus": "⁷¹Ga of atom 30", "is": "the nearest metal to an H on metal", "neighbours": "O at 1.89, 1.92, 1.95 and 2.01 Å; H at 1.67 Å; nearest metal Ga at 3.00 Å", "from_the_defect_Å": 1.67, "in_the_perfect_film": "O at 1.80, 1.85, 1.86 and 1.91 Å; nearest metal In at 3.03 Å", "moved_from_there_Å": 0.27, "in_the_perfect_film_in_r²SCAN": {"C_Q_MHz": -17.7, "η": 0.95}, "C_Q_MHz": {"r²SCAN": 19.5, "LAK": 19.6, "HSE06": 20.1}, "η": {"r²SCAN": 0.63, "LAK": 0.64, "HSE06": 0.63}}], "other_atoms_within_4_Å": {"columns": "the atom (and its neighbours), its distance from the defect in Å, C_Q in MHz in the perfect film in r²SCAN, the same here in r²SCAN, LAK and HSE06, and η here in r²SCAN", "rows": ["Zn 49 (4 O and 1 H, was 4 O) 1.82 25.8 20.2 20.5 20.7 0.15", "O 162 (In2GaZn) 2.44 -2.56 1.86 1.85 1.88 0.75", "O 142 (InZn3) 2.47 1.87 -2.33 -2.19 -2.55 0.37", "O 160 (InGa3, was InGa2) 2.51 4.63 -2.25 -2.23 -2.28 0.88", "Zn 51 (4 O) 2.56 16.6 15.6 16.0 15.8 0.63", "O 89 (InGaZn) 2.61 5.10 5.24 4.83 5.41 0.11", "O 134 (In3Ga) 2.69 3.20 2.76 2.53 2.95 0.65", "O 132 (InGaZn) 2.80 -2.39 -3.37 -3.19 -3.53 0.61", "In 13 (5 O) 3.03 -209 218 216 230 0.97", "Ga 39 (4 O) 3.08 15.8 14.7 14.7 15.3 0.77", "O 88 (In2Ga) 3.21 5.21 5.14 4.80 5.35 0.82", "In 1 (6 O) 3.22 -188 -181 -181 -193 0.68", "Ga 41 (4 O) 3.24 23.4 25.5 25.4 26.3 0.36", "O 149 (InGaZn2) 3.30 -1.86 -1.97 -1.94 -1.99 0.66", "O 164 (InGa2Zn) 3.40 0.96 0.94 0.88 0.92 0.79", "O 122 (In3) 3.49 4.05 4.33 4.10 4.52 0.74", "In 18 (6 O) 3.54 -190 -230 -228 -242 0.43", "O 144 (GaZn2) 3.68 -4.95 4.73 4.40 4.86 0.96", "In 6 (6 O) 3.90 173 193 191 201 0.47", "Zn 68 (5 O) 3.91 24.7 25.5 26.2 26.0 0.52", "Ga 44 (4 O) 3.98 35.7 34.5 34.7 35.9 0.23"]}, "run_times": ["r²SCAN ground state, with core levels and field gradients, in VASP, 2 runs (168 to 169 atoms): 634 to 793 s each on 16 vCPUs (AMD EPYC, Intel Xeon).", "LAK ground state, with core levels and field gradients, in VASP (169 atoms): 881 s on 16 vCPUs (Intel Xeon).", "HSE06 ground state, with core levels and field gradients, in VASP (169 atoms): 2,870 s on 16 vCPUs (Intel Xeon)."]}